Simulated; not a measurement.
{"formula": "PdTeS", "space_group": "P3m1", "property": "relaxed structure and formation energy", "method": {"name": "r²SCAN+rVV10", "program": "dft", "known_error": "On layered crystals in our tests, it missed measured formation enthalpies by 0.08 eV per atom and volumes by 1.9% on average. Its competing phases and elements may have used any of our builds. Put on one zero, their energies agreed within 0.13 meV per atom in nine of ten, but about one magnetic run in fifty ended in another state."}, "notes": ["A learned potential took the relaxation's first steps, and DFT finished it. No distortion of lower symmetry was looked for, except any that an order of spins or orbitals brings, so the crystal may be unstable against one.", "The values with spin–orbit coupling rest on a further run, with no atom moved. All the others leave it out.", "The hull is built from a list of measured and predicted phases of these elements, in the same method. Most of those were relaxed by a learned potential and then loosely by DFT, which in a few left the potential's cell as it was.", "In our tests the cohesive energies of 22 transition metals missed by 0.4 eV per atom on average, and a compound carries its elements' errors in proportion.", "The states at the Fermi level are averaged over about 0.1 eV.", "The formation energy is relative to fcc Pd (ferromagnetic in r²SCAN+rVV10, unlike the real metal; the moments lower that metal by about 10 meV per Pd atom), trigonal Te and orthorhombic S₈.", "Our list of phases has no other structure of this formula, so none was compared."], "values": {"formation_energy_eV_per_atom": -0.292, "energy_above_hull_meV_per_atom": 54, "cohesive_energy_eV_per_atom": 3.63, "band_gap_eV": 0.0, "states_at_fermi_level_per_eV_per_atom": 0.38, "unenhanced_sommerfeld_coefficient_mJ_per_K2_per_mol_of_atoms": 0.9, "density_g_per_cm3": 7.23, "volume_Å3_per_atom": 20.38, "magnetic_order": "none", "formation_energy_with_spin_orbit_eV_per_atom": -0.29, "band_gap_with_spin_orbit_eV": 0.0, "states_at_fermi_level_with_spin_orbit_per_eV_per_atom": 0.38, "dimensions_of_bonding": 2, "is_polar": true, "nearest_neighbours_Å": {"Pd–S": 2.5, "Pd–Te": 2.64}, "neighbours": {"Pd": "3 S at 2.50 Å and 3 Te at 2.64 Å [PdS₃Te₃ octahedron, angles 84 to 100°]", "Te": "3 Pd at 2.64 Å and 3 S at 3.12 Å", "S": "3 Pd at 2.50 Å and 3 Te at 3.12 Å"}, "shortest_distances_of_other_pairs_Å": {"Pd–Pd": 3.82}, "lowest_mixture_of_other_formulas": [{"formula": "PdS2", "space_group": "Pbca", "share_of_atoms": 0.5, "formation_energy_eV_per_atom": -0.343, "structure_is_from": "the Materials Project"}, {"formula": "PdTe2", "space_group": "P-3m1", "share_of_atoms": 0.5, "formation_energy_eV_per_atom": -0.349, "structure_is_from": "the Materials Project"}], "energy_above_that_mixture_meV_per_atom": 54}, "structure": {"cell": {"a": 3.82, "c": 4.837}, "sites": [["Pd", "1a", 0, 0, 0], ["Te", "1b", "1/3", "2/3", 0.2992], ["S", "1c", "2/3", "1/3", 0.7559]], "relaxed_in": "r²SCAN+rVV10", "before_relaxation": {"source": "a calculated one from the Alexandria database", "space_group": "P3m1", "cell": {"a": 3.863, "c": 4.842}, "sites": [["Pd", "1a", 0, 0, 0], ["Te", "1b", "1/3", "2/3", 0.3011], ["S", "1c", "2/3", "1/3", 0.7569]]}}, "notes_on_the_results": {"notes": ["Through its 3 Te and 3 S, Pd shares edges with 6 Pd.", "The strongest bonds, judged by their lengths, form layers, and the shortest contact between those is Te–S at 3.12 Å.", "No lower state came from starting with parallel spins."]}, "run_times": {"relaxation_and_ground_state": ["The learned potential PET-MAD, first guess at the structure, which DFT may not use (3 atoms): 14 s on 4 vCPUs (AMD EPYC).", "r²SCAN+rVV10 single point, 4 runs (3 atoms): from 4 s (486 k-points, light settings) to 6 s (486 k-points, spin-polarised, light settings) on 4 vCPUs (Intel Xeon), summing to 20 s.", "r²SCAN+rVV10 relaxation (3 atoms, 800 k-points, 7 steps): 11 s on 4 vCPUs (Intel Xeon).", "r²SCAN+rVV10 relaxation (3 atoms, 3,888 k-points, 6 steps): 13 s on 16 vCPUs (AMD EPYC).", "r²SCAN+rVV10 single point with band energies (3 atoms, 800 k-points, bands at 394 k-points): 10 s on 4 vCPUs (Intel Xeon).", "r²SCAN+rVV10 single point with density of states (3 atoms, 2,304 k-points): 12 s on 4 vCPUs (Intel Xeon).", "r²SCAN+rVV10+SOC single point with density of states (3 atoms, 2,304 k-points): 13 s on 16 vCPUs (AMD EPYC).", "Together these used 11 vCPU-minutes."]}}